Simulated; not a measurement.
{"formula": "Y2PCl2", "space_group": "P-3m1", "property": "electric field gradients and quadrupole couplings", "method": {"name": "r²SCAN+rVV10", "program": "dft", "known_error": "In our tests on 74 crystals, 83 quadrupole couplings of various elements lay typically 10% from the measured ones, and within 25% four times in five, though small ones can be far off."}, "notes": ["The gradients are for atoms at rest. Vzz is the tensor's principal value of largest size. A coupling is the size of eQVzz/h, for the isotope's tabulated quadrupole moment Q (Stone, IAEA, INDC(NDS)-0833, 2021)."], "caution": "Some of these results are doubtful; see the notes after them.", "values": {"sites": {"Y": {"Vzz_1e21_V_per_m2": 1.0, "asymmetry": 0.0}, "P": {"Vzz_1e21_V_per_m2": 0.44, "asymmetry": 0.0}, "Cl": {"Vzz_1e21_V_per_m2": -1.27, "asymmetry": 0.0, "Vzz_axis": "along c", "isotope": "35Cl", "quadrupole_coupling_size_MHz": 2.5, "highest_NQR_line_MHz": 1.25}}}, "structure": {"cell": {"a": 3.932, "c": 9.236}, "sites": [["Y", "2d", "1/3", "2/3", 0.1669], ["P", "1a", 0, 0, 0], ["Cl", "2d", "1/3", "2/3", 0.6572]], "relaxed_in": "r²SCAN+rVV10", "starting_structure": "a calculated one from the Alexandria database"}, "ground_state": {"method": "r²SCAN+rVV10", "program": "dft", "energy_above_hull_meV_per_atom": 0, "magnetic_order": "none"}, "notes_on_the_results": {"notes": ["By Löwdin's projections, Cl's p orbital along the axis of Vzz holds 1.83 electrons, and the two across it 1.81 each on average. These counts move charge from anions to cations, so they compare only between sites with like neighbours, and to about 0.03 electron. In our tests an imbalance of under 0.2 electron followed the gradient poorly.", "At Y and P, a coarser mesh of k-points may change the gradient by up to a quarter, or by 0.04 × 10²¹ V/m² where it is small."]}, "run_times": {"this_property": ["r²SCAN+rVV10 single point with electric field gradients, 2 runs (5 atoms): 7 s (1,792 k-points) and 9 s (3,087 k-points) on 16 vCPUs (Intel Xeon).", "r²SCAN+rVV10 single point (5 atoms, 882 k-points): 22 s on 4 vCPUs (Intel Xeon).", "Together these used 5.7 vCPU-minutes."]}}